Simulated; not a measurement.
{"formula": "Ag2O3", "space_group": "Fdd2", "property": "point defect", "of": {"defect": "Ag vacancy"}, "method": {"name": "HSE06 supercell at one k-point, with the atoms held where r²SCAN left them after a search in PBEsol, and corrected for its size", "program": "VASP 6.6.1, with our DFT code for the band gap and the permittivities, and pydefect 0.10.1 for the correction"}, "notes": ["Charges from +3 to −3 were calculated, in a supercell of 80 atoms whose images lie 10.5 Å apart. There, at one mean-value k-point, away from Γ, VASP relaxed 53 defect structures with PBEsol, and then, with r²SCAN, the best at each charge that the defect held. A relaxation stops, often at its first step in the second functional, once it is predicted to gain under 4 meV more in the first or 8 meV in the second, and that gain is counted. One that runs out of steps may have up to 50 meV left. The size correction (after Kumagai and Oba) uses a static permittivity of 9.2 to 15.6 by axis.", "Only the nearest neighbours are listed, so longer bonds may be left out.", "The remaining notes are on the crystal's structure and ground state.", "In our tests on oxides and fluorides of Cu or Ag that is beyond divalent, the gap in r²SCAN was typically 45 to 65% narrower than HSE06's, which may itself be too wide."], "caution": "Some of these results are doubtful; see the notes after them.", "structure": {"cell": {"a": 10.495, "b": 12.902, "c": 3.695}, "sites": [["Ag", "16b", 0.1175, 0.2035, 0], ["O", "8a", 0, 0, 0.0864], ["O", "16b", 0.0173, 0.3323, 0.1199]], "relaxed_in": "r²SCAN", "starting_structure": "a measured one from the Crystallography Open Database"}, "values": {"host_band_gap_eV": 1.75, "stable_charges": null, "transition_levels": [{"charges": "+2/+1", "above_valence_band_eV": 0.05, "below_conduction_band_eV": 1.7}, {"charges": "+1/-2", "above_valence_band_eV": null, "below_conduction_band_eV": null}]}, "ground_state": {"method": "r²SCAN", "program": "our DFT code", "energy_above_hull_meV_per_atom": 86, "magnetic_order": "none"}, "notes_on_the_results": {"notes": ["VASP then ran HSE06 on five of the defect's structures and on the perfect cell, with the atoms held. Those are the states that were stable in r²SCAN or might become so, and the hybrid hasn't tested any other charge. The valence-band top is the perfect cell's highest level, moved by r²SCAN's step from its k-point to the true top, and the gap of 1.8 eV is HSE06's by our DFT code.", "A carrier is widely spread in the hybrid. In so small a cell its exchange with itself and the size correction then make its level too deep, so that isn't settled.", "As the Fermi level rises through the gap, the defect's charge seems to go from +2 to +1, then −2. (+2/+1) lies 0.05 eV above the valence-band top and 1.70 eV below the conduction-band bottom. (+1/−2) isn't settled, and came out 1.64 eV above the valence-band top and 0.11 eV below the conduction-band bottom. It takes more than one electron at once, but there the charge 0 lies 0.03 eV higher by a hydrogen-like estimate and −1 lies 0.01 eV higher, so near that a negative U isn't shown.", "Counting from the valence-band top, the study from r²SCAN's energies, in the same gap, has (+2/+1) at 0.19 eV; (+1/−1) at 1.54 eV.", "At a charge of −2, with one unpaired electron and 65% of the atoms' spin on two Ag and three O, its 4 nearest O (at first 1.96 to 2.05 Å away) move by up to 0.1 Å outwards and 0.5 Å inwards, and two O have formed a bond of 1.38 Å. At a charge of +1, one O atom nearby moves 2.4 Å, into the empty site, and then has 2 O at 1.36 to 1.53 Å. At a charge of +2, with one unpaired electron and 71% of the atoms' spin on one O, one O atom nearby moves 2.3 Å, into the empty site, and then has 2 O at 1.33 to 1.57 Å.", "At a charge of +1, HSE06 leaves a force of 1.8 eV/Å, net of any in the perfect cell, on an atom, so that state might gain up to some tenths of an eV by relaxing. At a charge of −2 a carrier has a wide orbital, which in so small a cell gains up to 0.13 eV too much by exchange with itself, so it may be bound that much less.", "At a charge of −1 or above, the vacancy's holes can bond the anions around it in many ways. So further starting structures brought those anions together, or moved one towards the empty site. The most promising new structures, if any, were also relaxed in r²SCAN, and count where it finds them clearly lower. A still lower one isn't ruled out. That near the valence-band top, and at so high a charge, (+2/+1) may not lie in the gap at all, given the error of the correction for the cell's size. That near the conduction-band bottom, and at so high a charge, (+1/−2) may not lie in the gap at all, given the error of the correction for the cell's size."], "on_the_method": {"known_error": "This sort of defect wasn't checked systematically, but donors' levels deeper than 0.1 eV were 0.3 eV from measured ones on average, and anion vacancies' 0.5 eV."}}, "run_times": {"this_property": ["Our DFT code, r²SCAN single point (10 atoms, 81 k-points): 11 s on 4 vCPUs (AMD EPYC).", "Our DFT code, HSE06 single point with band energies (10 atoms, 192 k-points, bands at 5 k-points): 1.9 min on 16 vCPUs (AMD EPYC).", "Our DFT code, r²SCAN single point with band energies (10 atoms, 192 k-points, bands at 4 k-points): 13 s on 4 vCPUs (AMD EPYC).", "Our DFT code, r²SCAN DFPT Γ-point phonons, permittivity and Born charges with their ground state (10 atoms, 192 k-points, further k-points of its own for the field's response): 2.8 min on 4 vCPUs (Intel Xeon Platinum 8488C).", "pydefect, finite-size charge corrections, 64 runs: 2 to 3 s each on 4 vCPUs, summing to 2.3 min.", "Its runs, timed or not, include those on the perfect crystal, and the semilocal search for the defect's structures."]}}